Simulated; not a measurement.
{"formula": "AuInTe2", "space_group": "P3m1", "property": "band gap", "method": {"name": "HSE06, without phonons or spin–orbit coupling, but for the values that name the coupling", "program": "dft", "known_error": "In our tests HSE06 closed several narrow gaps, of up to 0.3 eV, and an optical one of 0.75 eV. A zero can also be false where the real crystal has a lower symmetry."}, "notes": ["The calculation keeps the crystal's symmetry, so it could miss a gap that needs orbitals or charges to order, or atoms to pair."], "caution": "The crystal's structure or ground state is in some doubt; see the notes after the results.", "structure": {"cell": {"a": 4.562, "c": 7.187}, "sites": [["Au", "1a", 0, 0, 0], ["In", "1b", "1/3", "2/3", 0.3914], ["Te", "1b", "1/3", "2/3", 0.0047], ["Te", "1c", "2/3", "1/3", 0.5578]], "relaxed_in": "r²SCAN+rVV10", "starting_structure": "a calculated one from the Alexandria database"}, "values": {"band_gap_eV": 0.0, "band_gap_with_spin_orbit_eV": 0.0}, "ground_state": {"method": "r²SCAN+rVV10", "program": "dft", "energy_above_hull_meV_per_atom": 68, "band_gap_eV": 0.0, "band_gap_with_spin_orbit_eV": 0.0, "magnetic_order": "none"}, "notes_on_the_results": {"notes": ["The valence and conduction bands overlap, by at least 0.07 eV.", "When HSE06 is made self-consistent with spin–orbit coupling, any gap is still under 0.05 eV.", "The remaining notes are on the crystal's structure and ground state.", "Another structure of this formula, one from OQMD in space group I-42m, lies 60 meV per atom below the crystal."]}, "run_times": {"this_property": ["HSE06 single point with band energies (4 atoms, 144 k-points, bands at 4 k-points): 31 s on 16 vCPUs (Intel Xeon).", "HSE06+SOC single point with band energies (4 atoms, 144 k-points, bands at 2 k-points): 8.7 min on 16 vCPUs (Intel Xeon).", "Together these used 2.5 vCPU-hours."]}}